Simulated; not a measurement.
{"formula": "Y2ZnO4", "space_group": "C2/m", "property": "point defect", "of": {"defect": "Y vacancy", "site": ["Y", "4i", 0.1132, 0, 0.4517]}, "method": {"name": "r²SCAN supercell at one k-point, searched from several starting structures in PBEsol, corrected for its size, and set against HSE06's band edges", "program": "VASP 6.6.1, with our DFT code for the band edges and the permittivity, and pydefect 0.10.1 for the correction", "known_error": "This sort of defect wasn't checked systematically, but donors' levels deeper than 0.1 eV were 0.4 eV from measured ones on average, and anion vacancies' 0.6 eV, and localised holes were up to 0.8 eV too deep; formation energies were 0.5 eV off for Schottky and Frenkel pairs, nearly all in halides, and a like calculation of neutral oxygen vacancies was 0.8 eV off."}, "notes": ["At a charge of −1 or above, the vacancy's holes can bond the anions around it in many ways. So further starting structures brought those anions together, or moved one towards the empty site. The most promising new structures, if any, were also relaxed in r²SCAN, and count where it finds them clearly lower. A still lower one isn't ruled out.", "The remaining notes are on the crystal's structure and ground state.", "The gap in r²SCAN is typically 20 to 30% too narrow, by our tests."], "caution": "Some of these results are doubtful; see the notes after them.", "structure": {"cell": {"a": 13.357, "b": 3.541, "c": 9.724, "beta": 121.08}, "sites": [["Y", "4i", 0.1132, 0, 0.4517], ["Y", "4i", 0.3433, 0, 0.1874], ["Zn", "4i", 0.349, 0, 0.7898], ["O", "4i", 0.0809, 0, 0.6544], ["O", "4i", 0.2548, 0, 0.3677], ["O", "4i", 0.298, 0, 0.9326], ["O", "4i", 0.4546, 0, 0.7211]], "relaxed_in": "r²SCAN", "starting_structure": "a guess, made by putting other elements into another crystal's structure, and relaxing or resizing it with learned potentials"}, "values": {"host_band_gap_eV": 4.63, "stable_charges": null, "transition_levels": [{"charges": "+3/+1", "above_valence_band_eV": null, "below_conduction_band_eV": null}, {"charges": "+1/0", "above_valence_band_eV": null, "below_conduction_band_eV": null}, {"charges": "0/-1", "above_valence_band_eV": 1.2, "below_conduction_band_eV": 3.43}, {"charges": "-1/-2", "above_valence_band_eV": null, "below_conduction_band_eV": null}, {"charges": "-2/-3", "above_valence_band_eV": 1.96, "below_conduction_band_eV": 2.67, "kind": "hole localised at the defect"}], "formation_energy_with_fermi_level_at_valence_band_top_eV": {"+3": 3.66, "+1": null, "0": 4.71, "-1": 5.91, "-2": 7.45, "-3": 9.42}, "formation_energy_with_fermi_level_in_mid_gap_eV": 2.47, "growth_for_these_energies": {"favours_the_defect": "most", "chemical_potentials_from_elements_at_0_K_eV": {"Y": -8.03}, "in_equilibrium_with": ["the phases into which the crystal would decompose, in its place", "O₂ gas at 1000 K and 1 bar", "solid Y₂O₃ from the Materials Project"]}, "opposite_growth": {"chemical_potentials_from_elements_at_0_K_eV": {"Y": -4.77}, "in_equilibrium_with": ["the phases into which the crystal would decompose, in its place", "elemental Zn", "solid Y₂O₃ from the Materials Project", "solid ZnO from the Materials Project"], "adds_to_formation_energy_eV": 3.26}, "unpaired_electrons": {"+3": 0, "0": 1, "-1": 0, "-2": 1, "-3": 0}, "capture_of_a_carrier": {"charge_before": -2, "captures": "electron", "zero_phonon_line_eV": 2.67, "relaxation_energy_eV": 1.16, "mean_phonon_energy_meV": 50, "huang_rhys_factor": 23.4, "classical_barrier_to_nonradiative_capture_eV": 0.49, "emission_peak_if_radiative_eV": 1.51, "emission_width_at_300_K_eV": 0.65}}, "ground_state": {"method": "r²SCAN", "program": "our DFT code", "energy_above_hull_meV_per_atom": 63, "magnetic_order": "none"}, "notes_on_the_results": {"notes": ["Charges from +3 to −3 were calculated, in a supercell of 70 atoms whose images lie 9.7 Å apart. There, at one mean-value k-point, away from Γ, VASP relaxed 60 defect structures with PBEsol, and then, with r²SCAN, the best at each charge that the defect held. A relaxation stops, often at its first step in the second functional, once it is predicted to gain under 4 meV more in the first or 8 meV in the second, and that gain is counted. One that runs out of steps may have up to 50 meV left. The size correction (after Kumagai and Oba) uses a static permittivity of 11 to 25 by axis. Of two sites it is on the one that is lowest at a charge of −3, by 0.86 eV in PBEsol. Its other charges were started only there, and on another site its levels may differ.", "Aligned by the mean electrostatic potential, HSE06's valence-band top lies 0.76 eV below r²SCAN's, and its conduction-band bottom 0.33 eV above r²SCAN's, whose gap is 3.53 eV with the supercell's settings. Unless it is said below, a deep level stays put while those edges move, so its depth changes by that edge's shift.", "The level (+3/0) isn't settled: at a charge of +2, its electron might trap itself in so polar a crystal, and no distortion that would trap it was calculated. The charge of 0 may not be stable at all, since the state at a charge of +1 may lie lower. The level (−1/−2) isn't settled, since if the localised hole comes out too deep, it comes out too near the valence band. The crossing (−1/−3) doesn't depend on that, and lies 1.75 eV above the valence-band top. At the level (−2/−3) the hole is localised on a single O (one with 3 Y neighbours). Its energy is taken from the orbital that it empties, in the distorted cell with that orbital filled, since r²SCAN would spread it out, and moves with the valence-band top from r²SCAN to HSE06.", "At a charge of −3, its 7 nearest O (at first 2.23 to 2.48 Å away) move by 0.1 to 0.4 Å outwards. At a charge of −1, its 7 nearest O (at first 2.23 to 2.48 Å away) move by up to 0.4 Å outwards and 0.5 Å inwards, and two O have formed a bond of 1.52 Å. At a charge of 0, with one unpaired electron and 73% of the atoms' spin on two O, its 7 nearest O (at first 2.23 to 2.48 Å away) move by up to 0.3 Å outwards and 0.7 Å inwards, and two O have formed a bond of 1.37 Å. At a charge of +3, one O atom nearby moves 1.7 Å, and then has 2 O at 1.45 to 1.50 Å, while one other O atom moves 1.7 Å towards the site, and 4 atoms have between them formed 3 O–O bonds of 1.43 to 1.50 Å. At a charge of −2 the defect has the localised hole. 66% of its orbital is on one O, with 16% in all on two more O nearby. The first O's 3 bonds to Y, of 2.15 Å, lengthen by 0.11 Å. Farther out, one O at 2.71 Å moves most, by 0.22 Å.", "These energies put the crystal 63 meV per atom above its competing phases of other formulas, so it is taken as level with them, which narrows the chemical potentials' range or fixes them.", "At a charge of −2 the defect can capture an electron from the conduction-band bottom, which frees 2.67 eV. The atoms then move, by 2.3 amu^½ Å in mass-weighted distance, and give 1.16 eV to phonons, so the emission peaks at 1.51 eV. Of that relaxation, 0.42 eV is the correction for the cell's size, mostly for the ions' polarisation beyond it. The motion and its forces are only those within the cell. By the forces that set off that motion, the phonons' mean energy is 50 meV, and so the Huang–Rhys factor is 23. That makes the band 0.56 eV wide at half its height in the cold, and 0.65 eV at 300 K. The two states' parabolas cross 0.49 eV up, which is the classical barrier to capture without light. Any error in HSE06's gap passes into these energies. Stiff modes rule the phonons' mean energy, so the Huang–Rhys factor is a lower bound. The electron is taken from its band's edge, though by this method it first traps itself in this crystal, by 0.98 eV, which would lower the zero-phonon line by as much. In our tests in GaN, this method's emission peaks were 0.15 to 0.9 eV too low.", "These further numbers aren't settled. States at a charge of +2 and +1 aren't counted, since this method can't put a further, loosely held hole on the same footing as the trapped first one. If they are counted, then by r²SCAN's own states, at +3, +2, +1, 0, −1, −2 and −3, without the trapped one, (+2/+1) lies 0.24 eV inside the valence band, (+3/+1) lies 0.13 eV above the valence-band top, the metastable (+3/+2) lies 0.49 eV above the valence-band top and (+1/0) lies 0.80 eV above the valence-band top. A carrier in a wide orbital is counted from its band edge there, and moves with it from r²SCAN to HSE06. The energy of so spread a hole depends on the cell. At its one k-point, the perfect crystal's highest filled level lies 0.08 eV below the valence-band top.", "There is only a bound on the energy at a charge of +1, so the levels on either side aren't settled. With the Fermi level at the valence-band top, Zn on Y's site and a distant vacancy of Zn together cost 2.1 eV less, so there this vacancy may turn into such a pair. By this method a hole also traps itself in the perfect crystal, by 0.57 eV, so no more than the rest of its depth binds it to the defect. A charge of +2 may be stable too, since there is only a bound on its energy.", "These numbers aren't settled, and are only for information. The charges that came out stable are +3, 0, −1, −2 and −3. With the Fermi level at the valence-band top, the formation energy came out at 12.53 eV or less at a charge of +1. A bound isn't a run's energy, but that of the next charge with a weakly bound carrier added. Counted from the valence-band top, the runs put the level (+3/0) at 0.35 eV and the level (−1/−2) at 1.54 eV.", "O₂ is taken as no richer than at 1000 K and 1 bar, and all else is at 0 K. With the Fermi level less than 1.49 eV below the conduction-band bottom its energy is below zero, so it would form until it had pushed the Fermi level back. No growth is in equilibrium with so unstable a crystal. Its own atoms' chemical potentials are on average 0.06 eV higher than those that are used, and one element's may be many times that, which would shift the formation energies, but not the levels.", "The size correction reaches 1.7 eV, so the energy at a charge of −3 is less sure. The charge −2 is stable by only 0.21 eV, which is within this method's error, so it may not be stable at all. Only the nearest neighbours are listed, so longer bonds may be left out. HSE06 often makes so wide a gap too narrow, by a few tenths of an eV or, in the widest, by over 2 eV, so levels may lie further from one edge or both than is given, and one just inside the true gap may be missed. The edges' error also passes into the formation energies of charged states, and of those with a shallow or localised carrier."]}, "run_times": {"this_property": ["Our DFT code, r²SCAN single point (14 atoms, 54 k-points): 9 s on 4 vCPUs (Intel Xeon).", "Our DFT code, HSE06 single point with band energies (14 atoms, 36 k-points, bands at 2 k-points): 43 s on 16 vCPUs (Intel Xeon).", "Our DFT code, r²SCAN single point with band energies (14 atoms, 108 k-points, bands at 4 k-points): 16 s on 4 vCPUs (Intel Xeon).", "Our DFT code, r²SCAN DFPT Γ-point phonons, permittivity and Born charges with their ground state (14 atoms, 54 k-points, further k-points of its own for the field's response): 34 s on 16 vCPUs (AMD EPYC).", "pydefect, finite-size charge corrections, 74 runs: 2 to 7 s each on 4 vCPUs, summing to 3.1 min.", "Its runs, timed or not, include those on the perfect crystal, and any on an element, but not those behind its hull of competing phases."]}}